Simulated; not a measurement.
{"subject": "A step of wet etching: the Si–N bond of Si(NH₂)₂(OH)–NH₂, attacked in water by HF with HCl, with 3 further water molecules", "context": "The cluster is a free molecule that stands for one site of silicon nitride, with no lattice to hold it. The etchant is met in HF–HCl cleans. Clusters and etchants are crossed systematically, so this needn't be a workable etch, and one step's rate isn't a film's etch rate.", "cluster_smiles": "N[Si:1](N)(O)[NH2:2]", "etchant_smiles": "[FH:3].Cl", "numbered_atoms": "1 is the centre, 2 leaves it, and 3 or an atom like it attacks. Protons on N, O, S and halogens are free to move, so the names are of the starting forms.", "total_charge": 0, "method": {"search": "A learned potential (OrbMol-v2), with a correction for the solvent that we fitted to DFT, searched at random for the complexes, intermediates and saddles, with protons passing directly or by way of the other molecules. It kept only paths on which the named etchant breaks the named bond, though a water may bind the centre too, and which leave the cluster's other bonds whole. So an attack by another of the molecules, on another bond or on a capping group may be faster. Most of that search ran on a quicker network that we taught to copy the potential, which then refined the lowest. All structures are closed shells, so no path by way of radicals, or of the solid's own electrons and holes, was searched.", "structures_and_vibrations": "B3LYP-D4 in PySCF, in a C-PCM continuum of water with SMD's radii (but at least 2 Å for metals), then converged the lowest candidates, followed each saddle downhill to both its ends by relaxations in short steps, and gave the vibrations, by differences of its forces. Its basis is def2-SVP on H to F, and def2-TZVP on heavier atoms without the main groups' f functions, with diffuse functions on N, chalcogens and halogens. Every structure, vibration and energy here is from DFT or beyond. ", "energies": "Final energies are single points by PySCF, in the def2-TZVPD basis with density fitting, in SMD's continuum of water at 25 °C, with SMD18's radii for Br and I and at least 2 Å for each metal. Elements past Kr have def2's scalar-relativistic core potentials, and there is no other relativity, no spin–orbit coupling and no counterpoise correction. The second continuum is C-PCM, with 1.2 times the van der Waals radii (1.32 Å for H, and at least 2.4 Å for metals) and no surface tensions. The values in a vacuum are on the same structures. There most ions with two or more negative charges don't bind their last electrons, which only the basis holds in. CCSD(T) is a composite estimate of its basis limit in a vacuum, with ωB97M-V's solvation energy added: Hartree–Fock in quadruple zeta, MP2's correlation extrapolated from triple and quadruple zeta (both by PySCF), and Psi4's DLPNO-CCSD(T) less its local MP2 in triple zeta, with its normal cut-offs, but for a tight one on pairs and looser ones on triples. The bases are jun-cc-pV(n+d)Z for H, B to F and Al to Cl, cc-pwCVnZ for the d block, and aug-cc-pwCVnZ less its highest diffuse shell for the heavier p block, with core potentials from Cu on. The d block's outer cores and the heavier p block's d shells are correlated, and other cores are frozen. On 14 small reactions of ours, the local approximation was 0.014 eV (0.6% of their mean size) from canonical CCSD(T) on average, and at most 0.04 eV (3%), and bound every complex a little too weakly.", "charges_and_bond_orders": "Charges, Wiberg's bond orders (both in intrinsic atomic orbitals) and frontier levels are ωB97M-V's in SMD. Atoms are numbered by their lines in that point's own structure, and angles are in degrees.", "free_energies": "A free energy adds to each method's energy the zero-point and thermal terms of a rigid rotor and harmonic oscillator, with Grimme's free-rotor entropy for soft modes, at 1 mol/L. Each state is the lowest arrangement that was found for it, with no symmetry number or entropy of conformers, so values are for one bond. Changes of conformer and of hydrogen bonds, the moves of protons away from an intermediate's centre or within the reactants' and products' complexes, and a metal's uptake of water are all taken to be fast.", "barriers_and_rates": "The barrier is the largest rise in free energy along the path, from the separate reactants, their complex, or any intermediate that is reached before that rise's top. B3LYP-D4, with estimated thermal terms, judges which minima off the path are so reached. But where such a minimum seemed deep enough to raise the barrier, and its way in lay within about 30 kJ/mol of that top, ωB97M-V at 25 °C settles it for all methods. Every method's barrier is along the path that is lowest by ωB97M-V, which needn't be its own lowest. Rates are Eyring's, with no tunnelling or recrossing. The continuum is that of pure water at 25 °C at every temperature, which is a rough stand-in for a hot or concentrated bath, and its own entropy is counted in the energy. Bringing molecules together costs a gas's entropy here, so a barrier from the separate reactants probably grows too fast with temperature, by roughly 15 kJ/mol in 100 K, and these rates give no reliable activation energy."}, "known_errors": "These calculations missed their check against measurements, in every method. On 31 measured rates of molecules in water, ωB97M-V's barriers are 13 kJ/mol (17%) off on average, which is over a hundredfold in rate. It orders 49 of 53 clearly different pairs of molecules' rates rightly, but its differences are about as far off as the measured ones are large. Against 19 etch rates of Si, Ge and their compounds, each taken as one site's barrier, it's 27 kJ/mol (30%) off, and orders only 16 of 21 clear pairs rightly, so it doesn't predict selectivities. Its 22 activation energies are 30 kJ/mol (51%) too low on average. No molecule tested an oxidation, fluoride's attack on Si, or any bond of Si or Ge but Si–O, and nothing tested HfO₂, ZrO₂, a low-k film or any III–V compound but AlN. For Si–N bonds, ωB97M-V's barriers are 38 kJ/mol (40%) too low on average against six etch rates of silicon nitride, and they wrongly make it faster than silica in dilute HF. In our own tests, three new searches in place of the one, with an earlier and less thorough way of following them up, moved 102 barriers by 4 kJ/mol (6%) on average, 13 of them by over 10, and by at most 26. Converging and vibrating the structures again in a triple-zeta basis on every atom moved 21 smaller cases' barriers by 1.2 kJ/mol (1.4%) on average, and by at most 4. The forces leave out the grid's response. Adding it, on a finer grid, moved 34 structures' free energies by 0.3 kJ/mol on average (0.4% of a typical barrier), and by at most 3.", "separate_reactants": {"about": "The zero of every level is the cluster alone at 1 mol/L, and the etchant together with its waters at 1 mol/L, each in the continuum. That leaves out the coming together of Cl⁻, H₃O⁺ and HF from a dilute bath, whose free energy is +45 kJ/mol by ωB97M-V at 1 mol/L, from three waters round each.", "cluster": {"centre": "Si2", "centre's_charge": 1.79, "centre's_neighbours": [{"atoms": "Si2–N4", "group": "NH₂, which leaves", "length_ang": 1.707, "bond_order": 0.83, "charge": -1.06, "hydrogen_bonds_accepted": 0}, {"atoms": "Si2–N1", "group": "NH₂", "length_ang": 1.719, "bond_order": 0.8, "charge": -1.07, "hydrogen_bonds_accepted": 0, "angle_from_the_leaving_atom": 105}, {"atoms": "Si2–N3", "group": "NH₂", "length_ang": 1.716, "bond_order": 0.8, "charge": -1.06, "hydrogen_bonds_accepted": 0, "angle_from_the_leaving_atom": 106}, {"atoms": "Si2–O5", "group": "OH", "length_ang": 1.669, "bond_order": 0.7, "charge": -0.93, "hydrogen_bonds_accepted": 0, "angle_from_the_leaving_atom": 119}], "highest_filled_eV": -9.306, "lowest_empty_eV": 0.772}, "etchant_with_its_waters": {"molecules": "Cl⁻ + HF + H₃O⁺ + 2 H₂O", "highest_filled_eV": -9.801, "imaginary_modes_counted_as_real_per_cm": ["38i"]}}, "mechanism": "associative: the centre takes a new group, and the bond breaks afterwards", "lowest_path_found": [{"point": "the reactants' complex", "molecules": "SiH₉N₃O²⁺ + F⁻ + Cl⁻ + 3 H₂O", "free_energy_at_25_C_kJ_per_mol": {"ωB97M-V": -36.9, "PBE0-D3(BJ)": -43.5, "r²SCAN-D4": -43.3, "LC-ωPBE-D3(BJ)": -38.7, "CCSD(T)": -34.1, "ωB97M-V in C-PCM": -39.8}, "energy_without_thermal_terms_by_ωB97M-V_kJ_per_mol": -112.5, "centre": "Si2", "centre's_charge": 1.88, "centre's_neighbours": [{"atoms": "Si2–N5", "group": "NH₃, which leaves", "length_ang": 1.823, "bond_order": 0.56, "charge": -0.82, "hydrogen_bonds_accepted": 0}, {"atoms": "Si2–N1", "group": "NH₂", "length_ang": 1.668, "bond_order": 0.93, "charge": -1.05, "hydrogen_bonds_accepted": 0, "angle_from_the_leaving_atom": 114}, {"atoms": "Si2–N3", "group": "NH₃", "length_ang": 1.811, "bond_order": 0.59, "charge": -0.82, "hydrogen_bonds_accepted": 0, "angle_from_the_leaving_atom": 99}, {"atoms": "Si2–O4", "group": "OH", "length_ang": 1.59, "bond_order": 0.92, "charge": -0.94, "hydrogen_bonds_accepted": 0, "angle_from_the_leaving_atom": 108}]}, {"point": "saddle 1", "what": "Between the two ends of its descents, Si2–O9 forms.", "unstable_mode_per_cm": "66i", "that_mode_mostly_changes": ["Si2–O9"], "free_energy_at_25_C_kJ_per_mol": {"ωB97M-V": -27.5, "PBE0-D3(BJ)": -27.7, "r²SCAN-D4": -27.6, "LC-ωPBE-D3(BJ)": -29.1, "CCSD(T)": -27.7, "ωB97M-V in C-PCM": -34.5}, "energy_without_thermal_terms_by_ωB97M-V_kJ_per_mol": -95.8, "centre": "Si2", "centre's_charge": 1.85, "centre's_neighbours": [{"atoms": "Si2–N5", "group": "NH₃, which leaves", "length_ang": 1.832, "bond_order": 0.57, "charge": -0.8, "hydrogen_bonds_accepted": 0}, {"atoms": "Si2–N1", "group": "NH₃", "length_ang": 1.813, "bond_order": 0.58, "charge": -0.82, "hydrogen_bonds_accepted": 0, "angle_from_the_leaving_atom": 98}, {"atoms": "Si2–N3", "group": "NH₂", "length_ang": 1.668, "bond_order": 0.92, "charge": -1.04, "hydrogen_bonds_accepted": 0, "angle_from_the_leaving_atom": 103}, {"atoms": "Si2–O4", "group": "OH", "length_ang": 1.588, "bond_order": 0.91, "charge": -0.93, "hydrogen_bonds_accepted": 0, "angle_from_the_leaving_atom": 109}, {"atoms": "Si2–O9", "group": "OH₂", "length_ang": 2.948, "bond_order": 0.06, "charge": -0.81, "hydrogen_bonds_accepted": 0, "angle_from_the_leaving_atom": 165}]}, {"point": "intermediate 1", "what": "an adduct", "molecules": "SiH₁₁N₃O₂²⁺ + F⁻ + Cl⁻ + 2 H₂O", "free_energy_at_25_C_kJ_per_mol": {"ωB97M-V": -61.2, "PBE0-D3(BJ)": -58.8, "r²SCAN-D4": -64.0, "LC-ωPBE-D3(BJ)": -64.0, "CCSD(T)": -62.1, "ωB97M-V in C-PCM": -67.6}, "energy_without_thermal_terms_by_ωB97M-V_kJ_per_mol": -148.4, "centre": "Si2", "centre's_charge": 1.79, "centre's_neighbours": [{"atoms": "Si2–N5", "group": "NH₃, which leaves", "length_ang": 1.959, "bond_order": 0.45, "charge": -0.77, "hydrogen_bonds_accepted": 0}, {"atoms": "Si2–N1", "group": "NH₃", "length_ang": 1.864, "bond_order": 0.53, "charge": -0.8, "hydrogen_bonds_accepted": 0, "angle_from_the_leaving_atom": 89}, {"atoms": "Si2–N3", "group": "NH₂", "length_ang": 1.692, "bond_order": 0.88, "charge": -1.03, "hydrogen_bonds_accepted": 0, "angle_from_the_leaving_atom": 91}, {"atoms": "Si2–O4", "group": "OH", "length_ang": 1.637, "bond_order": 0.78, "charge": -0.93, "hydrogen_bonds_accepted": 0, "angle_from_the_leaving_atom": 87}, {"atoms": "Si2–O9", "group": "OH₂", "length_ang": 1.837, "bond_order": 0.47, "charge": -0.74, "hydrogen_bonds_accepted": 0, "angle_from_the_leaving_atom": 176}]}, {"point": "saddle 2", "what": "Between the two ends of its descents, H22 moves from O9 to F6 and H25 moves from O8 to O9.", "unstable_mode_per_cm": "724i", "that_mode_mostly_changes": ["O8–H25", "O9–H25"], "free_energy_at_25_C_kJ_per_mol": {"ωB97M-V": -40.5, "PBE0-D3(BJ)": -42.9, "r²SCAN-D4": -47.5, "LC-ωPBE-D3(BJ)": -47.7, "CCSD(T)": -40.1, "ωB97M-V in C-PCM": -47.2}, "energy_without_thermal_terms_by_ωB97M-V_kJ_per_mol": -109.7, "centre": "Si2", "centre's_charge": 1.79, "centre's_neighbours": [{"atoms": "Si2–N5", "group": "NH₃, which leaves", "length_ang": 1.99, "bond_order": 0.44, "charge": -0.78, "hydrogen_bonds_accepted": 0}, {"atoms": "Si2–N1", "group": "NH₂", "length_ang": 1.7, "bond_order": 0.87, "charge": -1.03, "hydrogen_bonds_accepted": 0, "angle_from_the_leaving_atom": 88}, {"atoms": "Si2–N3", "group": "NH₃", "length_ang": 1.869, "bond_order": 0.52, "charge": -0.8, "hydrogen_bonds_accepted": 0, "angle_from_the_leaving_atom": 88}, {"atoms": "Si2–O4", "group": "OH", "length_ang": 1.651, "bond_order": 0.76, "charge": -0.93, "hydrogen_bonds_accepted": 0, "angle_from_the_leaving_atom": 91}, {"atoms": "Si2–O8", "group": "OH", "length_ang": 1.776, "bond_order": 0.52, "charge": -0.81, "hydrogen_bonds_accepted": 1, "angle_from_the_leaving_atom": 175}], "other_changing_bonds": [{"atoms": "F6–H22", "length_ang": 1.325, "bond_order": 0.27}, {"atoms": "O8–H25", "length_ang": 1.224, "bond_order": 0.41}, {"atoms": "O9–H22", "length_ang": 1.078, "bond_order": 0.57}, {"atoms": "O9–H25", "length_ang": 1.192, "bond_order": 0.44}], "other_imaginary_modes_counted_as_real_per_cm": ["32i"]}, {"point": "intermediate 2", "what": "an adduct", "molecules": "SiH₁₀N₃O₂⁺ + HF + Cl⁻ + 2 H₂O", "free_energy_at_25_C_kJ_per_mol": {"ωB97M-V": -97.5, "PBE0-D3(BJ)": -96.7, "r²SCAN-D4": -98.2, "LC-ωPBE-D3(BJ)": -99.0, "CCSD(T)": -102.0, "ωB97M-V in C-PCM": -103.4}, "energy_without_thermal_terms_by_ωB97M-V_kJ_per_mol": -182.3, "centre": "Si2", "centre's_charge": 1.8, "centre's_neighbours": [{"atoms": "Si2–N5", "group": "NH₃, which leaves", "length_ang": 1.956, "bond_order": 0.46, "charge": -0.77, "hydrogen_bonds_accepted": 0}, {"atoms": "Si2–N1", "group": "NH₂", "length_ang": 1.736, "bond_order": 0.77, "charge": -1.02, "hydrogen_bonds_accepted": 1, "angle_from_the_leaving_atom": 91}, {"atoms": "Si2–N3", "group": "NH₃", "length_ang": 1.962, "bond_order": 0.45, "charge": -0.76, "hydrogen_bonds_accepted": 0, "angle_from_the_leaving_atom": 178}, {"atoms": "Si2–O4", "group": "OH", "length_ang": 1.669, "bond_order": 0.72, "charge": -0.91, "hydrogen_bonds_accepted": 0, "angle_from_the_leaving_atom": 92}, {"atoms": "Si2–O9", "group": "OH", "length_ang": 1.66, "bond_order": 0.73, "charge": -0.94, "hydrogen_bonds_accepted": 0, "angle_from_the_leaving_atom": 88}]}, {"point": "saddle 3", "what": "Between the two ends of its descents, H19 moves from O8 to N1 and H20 moves from F6 to O8.", "unstable_mode_per_cm": "597i", "that_mode_mostly_changes": ["N1–H19", "O8–H19"], "free_energy_at_25_C_kJ_per_mol": {"ωB97M-V": -78.0, "PBE0-D3(BJ)": -82.7, "r²SCAN-D4": -89.6, "LC-ωPBE-D3(BJ)": -84.1, "CCSD(T)": -77.6, "ωB97M-V in C-PCM": -81.9}, "energy_without_thermal_terms_by_ωB97M-V_kJ_per_mol": -160.9, "centre": "Si2", "centre's_charge": 1.81, "centre's_neighbours": [{"atoms": "Si2–N5", "group": "NH₃, which leaves", "length_ang": 1.959, "bond_order": 0.45, "charge": -0.77, "hydrogen_bonds_accepted": 0}, {"atoms": "Si2–N1", "group": "NH₂", "length_ang": 1.786, "bond_order": 0.66, "charge": -0.94, "hydrogen_bonds_accepted": 1, "angle_from_the_leaving_atom": 91}, {"atoms": "Si2–N3", "group": "NH₃", "length_ang": 1.963, "bond_order": 0.45, "charge": -0.77, "hydrogen_bonds_accepted": 0, "angle_from_the_leaving_atom": 179}, {"atoms": "Si2–O4", "group": "OH", "length_ang": 1.645, "bond_order": 0.77, "charge": -0.94, "hydrogen_bonds_accepted": 0, "angle_from_the_leaving_atom": 88}, {"atoms": "Si2–O9", "group": "OH", "length_ang": 1.65, "bond_order": 0.76, "charge": -0.93, "hydrogen_bonds_accepted": 0, "angle_from_the_leaving_atom": 92}], "other_changing_bonds": [{"atoms": "N1–H19", "length_ang": 1.402, "bond_order": 0.34}, {"atoms": "F6–H20", "length_ang": 1.306, "bond_order": 0.28}, {"atoms": "O8–H19", "length_ang": 1.138, "bond_order": 0.5}, {"atoms": "O8–H20", "length_ang": 1.087, "bond_order": 0.56}]}, {"point": "intermediate 3", "what": "an adduct", "molecules": "SiH₁₁N₃O₂²⁺ + F⁻ + Cl⁻ + 2 H₂O", "free_energy_at_25_C_kJ_per_mol": {"ωB97M-V": -97.3, "PBE0-D3(BJ)": -97.1, "r²SCAN-D4": -100.6, "LC-ωPBE-D3(BJ)": -101.9, "CCSD(T)": -99.8, "ωB97M-V in C-PCM": -101.8}, "energy_without_thermal_terms_by_ωB97M-V_kJ_per_mol": -189.8, "centre": "Si2", "centre's_charge": 1.83, "centre's_neighbours": [{"atoms": "Si2–N5", "group": "NH₃, which leaves", "length_ang": 1.839, "bond_order": 0.56, "charge": -0.83, "hydrogen_bonds_accepted": 0}, {"atoms": "Si2–N1", "group": "NH₃", "length_ang": 1.945, "bond_order": 0.46, "charge": -0.77, "hydrogen_bonds_accepted": 0, "angle_from_the_leaving_atom": 91}, {"atoms": "Si2–N3", "group": "NH₃", "length_ang": 1.95, "bond_order": 0.48, "charge": -0.78, "hydrogen_bonds_accepted": 0, "angle_from_the_leaving_atom": 87}, {"atoms": "Si2–O4", "group": "OH", "length_ang": 1.636, "bond_order": 0.79, "charge": -0.93, "hydrogen_bonds_accepted": 0, "angle_from_the_leaving_atom": 115}, {"atoms": "Si2–O9", "group": "OH", "length_ang": 1.642, "bond_order": 0.78, "charge": -0.92, "hydrogen_bonds_accepted": 0, "angle_from_the_leaving_atom": 118}]}, {"point": "saddle 4", "what": "Between the two ends of its descents, Si2–F6 forms.", "unstable_mode_per_cm": "129i", "that_mode_mostly_changes": ["Si2–F6"], "free_energy_at_25_C_kJ_per_mol": {"ωB97M-V": -76.6, "PBE0-D3(BJ)": -69.0, "r²SCAN-D4": -76.3, "LC-ωPBE-D3(BJ)": -77.2, "CCSD(T)": -77.7, "ωB97M-V in C-PCM": -79.0}, "energy_without_thermal_terms_by_ωB97M-V_kJ_per_mol": -171.0, "centre": "Si2", "centre's_charge": 1.82, "centre's_neighbours": [{"atoms": "Si2–N5", "group": "NH₃, which leaves", "length_ang": 1.895, "bond_order": 0.52, "charge": -0.78, "hydrogen_bonds_accepted": 0}, {"atoms": "Si2–N1", "group": "NH₃", "length_ang": 1.921, "bond_order": 0.49, "charge": -0.77, "hydrogen_bonds_accepted": 0, "angle_from_the_leaving_atom": 88}, {"atoms": "Si2–N3", "group": "NH₃", "length_ang": 1.932, "bond_order": 0.48, "charge": -0.77, "hydrogen_bonds_accepted": 0, "angle_from_the_leaving_atom": 85}, {"atoms": "Si2–O4", "group": "OH", "length_ang": 1.654, "bond_order": 0.76, "charge": -0.92, "hydrogen_bonds_accepted": 0, "angle_from_the_leaving_atom": 148}, {"atoms": "Si2–F6", "group": "F", "length_ang": 2.625, "bond_order": 0.1, "charge": -0.71, "hydrogen_bonds_accepted": 2, "angle_from_the_leaving_atom": 68}, {"atoms": "Si2–O9", "group": "OH", "length_ang": 1.652, "bond_order": 0.73, "charge": -0.94, "hydrogen_bonds_accepted": 0, "angle_from_the_leaving_atom": 102}]}, {"point": "intermediate 4", "what": "an adduct", "molecules": "SiH₁₁N₃O₂F⁺ + Cl⁻ + 2 H₂O", "free_energy_at_25_C_kJ_per_mol": {"ωB97M-V": -170.9, "PBE0-D3(BJ)": -158.4, "r²SCAN-D4": -165.3, "LC-ωPBE-D3(BJ)": -171.2, "CCSD(T)": -178.5, "ωB97M-V in C-PCM": -165.4}, "energy_without_thermal_terms_by_ωB97M-V_kJ_per_mol": -266.4, "centre": "Si2", "centre's_charge": 1.82, "centre's_neighbours": [{"atoms": "Si2–N5", "group": "NH₃, which leaves", "length_ang": 1.954, "bond_order": 0.47, "charge": -0.76, "hydrogen_bonds_accepted": 0}, {"atoms": "Si2–N1", "group": "NH₃", "length_ang": 1.962, "bond_order": 0.45, "charge": -0.76, "hydrogen_bonds_accepted": 0, "angle_from_the_leaving_atom": 85}, {"atoms": "Si2–N3", "group": "NH₃", "length_ang": 1.947, "bond_order": 0.46, "charge": -0.76, "hydrogen_bonds_accepted": 0, "angle_from_the_leaving_atom": 91}, {"atoms": "Si2–O4", "group": "OH", "length_ang": 1.712, "bond_order": 0.64, "charge": -0.95, "hydrogen_bonds_accepted": 0, "angle_from_the_leaving_atom": 177}, {"atoms": "Si2–F6", "group": "F", "length_ang": 1.72, "bond_order": 0.48, "charge": -0.63, "hydrogen_bonds_accepted": 1, "angle_from_the_leaving_atom": 86}, {"atoms": "Si2–O9", "group": "OH", "length_ang": 1.722, "bond_order": 0.6, "charge": -0.92, "hydrogen_bonds_accepted": 1, "angle_from_the_leaving_atom": 86}], "imaginary_modes_counted_as_real_per_cm": ["48i"]}, {"point": "saddle 5", "what": "Between the two ends of its descents, Si2–N5 breaks.", "unstable_mode_per_cm": "113i", "that_mode_mostly_changes": ["Si2–N5"], "free_energy_at_25_C_kJ_per_mol": {"ωB97M-V": -134.7, "PBE0-D3(BJ)": -119.1, "r²SCAN-D4": -130.2, "LC-ωPBE-D3(BJ)": -125.5, "CCSD(T)": -139.5, "ωB97M-V in C-PCM": -139.7}, "energy_without_thermal_terms_by_ωB97M-V_kJ_per_mol": -220.2, "centre": "Si2", "centre's_charge": 1.88, "centre's_neighbours": [{"atoms": "Si2–N5", "group": "NH₃, which leaves", "length_ang": 2.832, "bond_order": 0.11, "charge": -0.85, "hydrogen_bonds_accepted": 0}, {"atoms": "Si2–N1", "group": "NH₃", "length_ang": 1.944, "bond_order": 0.47, "charge": -0.76, "hydrogen_bonds_accepted": 0, "angle_from_the_leaving_atom": 91}, {"atoms": "Si2–N3", "group": "NH₃", "length_ang": 1.93, "bond_order": 0.46, "charge": -0.76, "hydrogen_bonds_accepted": 0, "angle_from_the_leaving_atom": 88}, {"atoms": "Si2–O4", "group": "OH", "length_ang": 1.66, "bond_order": 0.73, "charge": -0.94, "hydrogen_bonds_accepted": 0, "angle_from_the_leaving_atom": 75}, {"atoms": "Si2–F6", "group": "F", "length_ang": 1.651, "bond_order": 0.56, "charge": -0.62, "hydrogen_bonds_accepted": 0, "angle_from_the_leaving_atom": 178}, {"atoms": "Si2–O9", "group": "OH", "length_ang": 1.66, "bond_order": 0.73, "charge": -0.94, "hydrogen_bonds_accepted": 0, "angle_from_the_leaving_atom": 75}]}, {"point": "the products' complex", "molecules": "SiH₈N₂O₂F⁺ + NH₃ + Cl⁻ + 2 H₂O", "free_energy_at_25_C_kJ_per_mol": {"ωB97M-V": -173.2, "PBE0-D3(BJ)": -165.0, "r²SCAN-D4": -173.6, "LC-ωPBE-D3(BJ)": -168.6, "CCSD(T)": -181.6, "ωB97M-V in C-PCM": -179.2}, "energy_without_thermal_terms_by_ωB97M-V_kJ_per_mol": -251.6, "centre": "Si2", "centre's_charge": 1.89, "centre's_neighbours": [{"atoms": "Si2–N5", "group": "NH₃, which leaves", "length_ang": 3.847, "bond_order": 0, "charge": -0.82, "hydrogen_bonds_accepted": 1}, {"atoms": "Si2–N1", "group": "NH₃", "length_ang": 1.945, "bond_order": 0.45, "charge": -0.76, "hydrogen_bonds_accepted": 0}, {"atoms": "Si2–N3", "group": "NH₃", "length_ang": 1.927, "bond_order": 0.48, "charge": -0.78, "hydrogen_bonds_accepted": 0}, {"atoms": "Si2–O4", "group": "OH", "length_ang": 1.646, "bond_order": 0.75, "charge": -0.93, "hydrogen_bonds_accepted": 0}, {"atoms": "Si2–F6", "group": "F", "length_ang": 1.646, "bond_order": 0.57, "charge": -0.61, "hydrogen_bonds_accepted": 0}, {"atoms": "Si2–O9", "group": "OH", "length_ang": 1.633, "bond_order": 0.79, "charge": -0.96, "hydrogen_bonds_accepted": 0}]}], "barrier": {"at_25_C_kJ_per_mol": {"ωB97M-V": 36.2, "PBE0-D3(BJ)": 39.3, "r²SCAN-D4": 35.1, "LC-ωPBE-D3(BJ)": 45.7, "CCSD(T)": 39.0, "ωB97M-V in C-PCM": 25.8}, "range_over_the_methods_kJ_per_mol": 19.9, "that_range_as_percent_of_ωB97M-V's_barrier": 55, "by_ωB97M-V_it_runs": "from intermediate 4 to saddle 5", "its_parts_by_ωB97M-V_kJ_per_mol": {"energy_in_a_vacuum": -30.4, "the_continuum": 76.6, "zero_point_energy": -8.3, "thermal_enthalpy": 0.9, "minus_T_times_entropy": -2.5}, "the_same_rise_by_the_structures'_B3LYP-D4_kJ_per_mol": 33.4}, "rates": [{"celsius": 25, "barrier_by_ωB97M-V_kJ_per_mol": 36.2, "log10_of_the_rate_per_second_with_1_mol_per_L_of_etchant_with_its_parts_together": {"ωB97M-V": 6.4, "PBE0-D3(BJ)": 5.9, "r²SCAN-D4": 6.6, "LC-ωPBE-D3(BJ)": 4.8, "CCSD(T)": 6.0, "ωB97M-V in C-PCM": 8.3}}, {"celsius": 80, "barrier_by_ωB97M-V_kJ_per_mol": 35.7, "log10_of_the_rate_per_second_with_1_mol_per_L_of_etchant_with_its_parts_together": {"ωB97M-V": 7.6, "PBE0-D3(BJ)": 7.1, "r²SCAN-D4": 7.8, "LC-ωPBE-D3(BJ)": 6.2, "CCSD(T)": 7.2, "ωB97M-V in C-PCM": 9.1}}], "net_reaction": {"about": "That bond's reaction with the neutral reagent, between separate molecules in the continuum with no explicit water, each at 1 mol/L but for water, which is pure. Against eight measured equilibria, ωB97M-V's net reactions are 28 kJ/mol (109%) too favourable for the four in which HF replaces a borate's OH, and 6 (47%) off on average for the rest. Against the NBS tables (Wagman et al., J. Phys. Chem. Ref. Data 11, Suppl. 2, 1982), ωB97M-V in SMD hydrates a lone HF 14 kJ/mol (43%) too weakly, and a water 4 kJ/mol (16%) too strongly, which by itself makes the side with HF too high.", "smiles": "F + N[Si](N)(N)O >> N + N[Si](N)(O)F", "free_energy_at_25_C_kJ_per_mol": {"ωB97M-V": -93.7, "PBE0-D3(BJ)": -89.7, "r²SCAN-D4": -97.8, "LC-ωPBE-D3(BJ)": -90.5, "CCSD(T)": -92.8, "ωB97M-V in C-PCM": -95.4}, "energy_without_thermal_terms_by_ωB97M-V_kJ_per_mol": -90.4}, "other_saddles_or_held_points": {"about": "These are the structures' own B3LYP-D4 energies, with no thermal terms, above the reactants' complex. None is on the paths above.", "list": [{"between": ["intermediate 3", "an adduct"], "is_a_saddle": true, "energy_kJ_per_mol": -25.6, "changing_bonds_ang": ["N–H 1.19", "F–H 1.26"]}, {"between": ["an adduct", "an adduct"], "is_a_saddle": true, "energy_kJ_per_mol": 14.9, "changing_bonds_ang": ["F–H 1.44", "O–H 1.03", "O–H 1.30", "O–H 1.50", "O–H 1.04", "O–H 1.13"]}, {"between": ["the reactants' complex", "intermediate 2"], "is_a_saddle": true, "energy_kJ_per_mol": 21.9, "changing_bonds_ang": ["Si–O 3.03"]}, {"between": ["the reactants' complex", "an adduct"], "is_a_saddle": true, "energy_kJ_per_mol": 30.8, "changing_bonds_ang": ["Si–O 2.36"]}]}, "starts_in_the_search": 9085, "series": ["Si–NH₂, with NH₂ or OH on the centre, in which what changes is the number of OH groups on the centre", "Si(NH₂)₂(OH)–NH₂ with each etchant"], "structures_ang": {"the separate cluster": ["N 0.001 1.604 -0.238", "Si 0.127 -0.075 0.105", "N -1.036 -0.932 1.031", "N 0.137 -0.829 -1.426", "O 1.470 -0.211 1.086", "H -0.708 1.931 -0.892", "H 0.132 2.283 0.509", "H -1.070 -0.804 2.040", "H -1.974 -1.060 0.658", "H 0.073 -1.840 -1.516", "H 0.624 -0.414 -2.216", "H 2.225 0.349 0.857"], "the reactants' complex": ["N -1.956 2.317 -0.959", "Si -1.299 0.915 -0.339", "N -0.167 0.212 -1.566", "O -2.372 -0.153 0.145", "N -0.115 1.201 1.018", "F -1.601 -2.296 0.983", "Cl 2.951 -1.813 0.607", "O 2.310 1.043 -0.482", "O 0.374 -1.167 2.352", "O 0.245 -2.432 -0.938", "H -2.848 2.684 -0.631", "H -1.403 3.019 -1.448", "H -0.509 0.320 -2.530", "H -0.020 -0.833 -1.398", "H -2.084 -1.094 0.527", "H 0.818 1.501 0.669", "H 0.070 0.318 1.585", "H 3.100 1.544 -0.738", "H 1.106 -2.344 -0.469", "H 2.635 0.170 -0.147", "H 0.788 0.627 -1.512", "H -0.346 -1.697 1.926", "H 1.198 -1.437 1.887", "H -0.448 1.918 1.676", "H -0.429 -2.522 -0.218"], "saddle 1": ["N 0.680 -1.021 0.045", "Si -0.391 -0.133 -1.117", "N 0.345 0.324 -2.543", "O -1.287 0.927 -0.345", "N -1.449 -1.537 -1.633", "F -1.438 1.194 2.074", "Cl 0.803 -3.686 -1.717", "O -0.648 -1.257 2.504", "O 1.794 1.560 -0.093", "O 0.764 2.599 2.230", "H 0.972 -1.942 -0.356", "H 1.522 -0.449 0.210", "H 0.366 -0.276 -3.365", "H 1.018 1.084 -2.591", "H -0.104 2.114 2.228", "H -1.991 -1.336 -2.484", "H -2.129 -1.808 -0.910", "H -1.365 1.038 0.689", "H 0.232 -1.198 0.984", "H -0.970 -0.316 2.472", "H -0.852 -2.389 -1.823", "H 2.191 2.242 -0.653", "H 1.466 2.032 0.713", "H 0.530 3.539 2.211", "H -0.057 -1.303 3.271"], "intermediate 1": ["N 1.249 -1.057 -0.178", "Si -0.086 -0.007 -0.944", "N 0.331 0.942 -2.282", "O -1.546 -0.221 -0.237", "N -0.538 -1.505 -2.121", "F -0.077 1.253 2.561", "Cl 3.406 1.384 0.045", "O 0.578 -1.311 2.577", "O 0.427 1.333 0.204", "O -2.575 1.255 1.785", "H 1.456 -1.951 -0.637", "H 2.138 -0.516 -0.147", "H 0.650 1.903 -2.196", "H 0.278 0.634 -3.248", "H -2.841 2.156 1.548", "H 0.216 -1.797 -2.753", "H -1.338 -1.263 -2.717", "H -1.906 0.387 0.460", "H 1.014 -1.268 0.823", "H -0.218 -1.836 2.748", "H -0.824 -2.339 -1.596", "H 1.412 1.540 0.152", "H 0.195 1.301 1.247", "H -1.691 1.350 2.224", "H 0.292 -0.367 2.681"], "saddle 2": ["N -0.214 0.670 1.579", "Si 0.078 -0.435 0.320", "N 1.623 -0.206 -0.706", "O -0.784 -1.776 -0.110", "N 1.168 -1.512 1.591", "F 2.203 2.414 -0.869", "Cl 0.705 -4.441 0.309", "O -0.770 0.559 -0.883", "O -0.119 2.850 -1.262", "O -3.395 0.113 -1.259", "H -0.770 1.508 1.437", "H 0.098 0.568 2.539", "H 2.449 -0.732 -0.404", "H 1.443 -0.485 -1.678", "H -3.579 -0.839 -1.204", "H 1.909 0.815 -0.749", "H 2.038 -1.061 1.894", "H -0.477 3.433 -0.573", "H -3.928 0.504 -0.548", "H -1.739 0.380 -1.012", "H 1.405 -2.446 1.211", "H 0.939 2.749 -1.083", "H 0.633 -1.700 2.445", "H -0.408 -2.672 0.078", "H -0.509 1.741 -1.063"], "intermediate 2": ["N -0.419 0.084 -1.412", "Si 1.118 -0.279 -0.691", "N 1.738 1.543 -1.074", "O 2.430 -0.805 -1.577", "N 0.550 -2.109 -0.301", "F -1.838 -2.303 1.313", "Cl 0.796 2.916 1.770", "O -1.815 1.633 0.554", "O 1.313 -0.063 0.943", "O -2.596 -0.220 2.249", "H -1.069 2.120 0.976", "H -1.059 -0.677 -1.636", "H 1.590 1.832 -2.046", "H 1.293 2.247 -0.462", "H -0.314 -2.137 0.267", "H 2.746 1.621 -0.903", "H -3.564 -0.187 2.308", "H 2.558 -1.756 -1.705", "H -0.464 0.780 -2.155", "H -2.328 0.522 1.619", "H 1.256 0.856 1.294", "H -1.372 1.088 -0.148", "H 0.371 -2.675 -1.138", "H 1.259 -2.612 0.243", "H -2.180 -1.419 1.710"], "saddle 3": ["N 1.242 -0.708 0.896", "Si 0.529 -0.251 -0.677", "N 0.544 1.615 -0.068", "O -1.110 -0.297 -0.802", "N 0.545 -2.123 -1.255", "F -1.149 1.857 2.281", "Cl 1.169 -1.610 -4.389", "O -0.431 -0.368 2.774", "O 1.493 0.213 -1.934", "O -2.778 1.566 0.242", "H 1.613 -1.658 0.969", "H 1.993 -0.085 1.210", "H 1.496 1.963 0.087", "H 0.011 1.785 0.804", "H -2.849 2.411 -0.226", "H 0.137 2.226 -0.783", "H 0.382 -2.187 -2.275", "H -1.688 0.445 -0.488", "H 0.301 -0.575 1.927", "H -0.802 0.638 2.594", "H 1.444 -2.592 -1.098", "H 1.505 -0.358 -2.744", "H -0.172 -2.685 -0.787", "H -2.247 1.762 1.058", "H -1.178 -0.983 2.683"], "intermediate 3": ["N -2.500 -0.900 0.362", "Si -0.595 -0.712 0.016", "N 1.316 -0.471 -0.286", "O -0.873 -1.202 -1.520", "N -0.692 1.106 0.283", "F 0.832 1.881 -1.722", "Cl 2.323 -1.118 2.770", "O 0.479 0.040 -3.475", "O -0.346 -1.665 1.329", "O 0.729 1.601 2.710", "H -3.088 -0.375 -0.295", "H -2.772 -0.617 1.310", "H 1.712 -1.274 -0.785", "H 1.495 0.370 -0.865", "H 1.293 0.798 2.813", "H 1.858 -0.387 0.589", "H -0.167 1.584 -0.513", "H -0.296 -0.881 -2.266", "H -2.779 -1.883 0.268", "H 1.347 -0.293 -3.747", "H 1.358 2.335 2.628", "H 0.535 -1.649 1.780", "H -1.634 1.507 0.327", "H -0.202 1.375 1.171", "H 0.667 0.832 -2.884"], "saddle 4": ["N 1.758 -0.444 1.081", "Si 0.728 0.260 -0.379", "N -0.636 0.794 -1.639", "O 0.576 1.662 0.483", "N 0.107 -1.504 -0.690", "F -1.516 -0.212 0.900", "Cl 0.712 -1.145 -3.868", "O -2.037 2.299 1.072", "O 2.005 0.371 -1.421", "O -0.316 -0.943 3.060", "H 2.332 -1.261 0.846", "H 2.402 0.277 1.421", "H -0.538 0.298 -2.542", "H -0.566 1.796 -1.843", "H -0.886 -0.695 2.278", "H -1.583 0.628 -1.280", "H 0.669 -2.251 -0.268", "H -0.312 2.072 0.598", "H 1.156 -0.704 1.889", "H -2.003 1.302 1.041", "H -0.844 -1.583 -0.303", "H 1.844 -0.012 -2.313", "H 0.091 -1.696 -1.710", "H -0.523 -1.871 3.245", "H -2.619 2.561 0.344"], "intermediate 4": ["N 1.557 -0.070 2.062", "Si 0.721 0.477 0.373", "N -0.273 1.022 -1.209", "O 1.771 1.821 0.224", "N -0.435 -1.078 0.625", "F -0.444 1.343 1.295", "Cl -2.636 -1.184 -1.778", "O -3.249 0.974 0.639", "O 1.736 -0.565 -0.548", "O 0.465 -2.083 -2.564", "H 1.884 -1.041 2.058", "H 2.382 0.510 2.242", "H 0.362 1.096 -2.008", "H -0.686 1.950 -1.077", "H -0.477 -1.876 -2.402", "H -1.046 0.402 -1.507", "H -1.163 -1.199 -0.104", "H 1.448 2.635 0.633", "H 0.943 0.037 2.877", "H -2.340 1.173 0.927", "H 0.104 -1.950 0.623", "H 2.505 -0.116 -0.927", "H -0.941 -1.040 1.515", "H 0.949 -1.569 -1.880", "H -3.137 0.329 -0.089"], "saddle 5": ["N 0.941 -1.103 0.840", "Si -0.345 0.280 1.303", "N -1.627 1.661 1.721", "O -1.612 -0.674 0.816", "N -0.724 0.916 -1.431", "F -0.155 -0.055 2.908", "Cl 1.565 -1.554 -2.393", "O 2.609 1.115 -1.030", "O 0.762 1.476 0.986", "O -1.291 -2.393 -1.313", "H 1.111 -1.213 -0.176", "H 1.856 -0.921 1.265", "H -1.963 2.105 0.860", "H -2.452 1.299 2.208", "H -0.412 -2.207 -1.718", "H -1.229 2.406 2.302", "H -1.679 0.775 -1.764", "H -1.476 -1.311 0.076", "H 0.638 -2.021 1.180", "H 2.372 0.291 -1.515", "H 1.439 1.328 0.286", "H -1.251 -3.327 -1.056", "H -0.462 1.874 -1.672", "H -0.122 0.296 -1.981", "H 3.507 0.957 -0.700"], "the products' complex": ["N 0.820 -1.197 -2.895", "Si 0.030 -0.653 -1.203", "N -0.882 -0.244 0.444", "O 1.366 -1.261 -0.459", "N -1.065 2.945 -0.395", "F -1.188 -1.709 -1.536", "Cl 2.111 -1.363 2.581", "O -0.780 -2.564 2.281", "O -0.079 0.870 -1.781", "O 0.849 1.479 2.120", "H 1.702 -0.707 -3.073", "H 0.206 -0.994 -3.690", "H -1.823 0.123 0.274", "H -0.993 -1.075 1.051", "H 1.344 0.657 2.347", "H -0.380 0.465 1.009", "H -0.884 3.822 -0.889", "H -1.297 -2.440 3.091", "H 1.028 -2.200 -2.928", "H 0.128 -2.263 2.514", "H 1.505 -1.242 0.517", "H 1.458 1.983 1.559", "H -2.076 2.901 -0.242", "H -0.634 3.033 0.529", "H -0.466 1.635 -1.228"]}, "run_times": ["search by a learned potential (OrbMol-v2) plus a model of solvation (25 atoms): 562 s on 32 vCPUs (Intel Xeon).", "convergence of saddles, with the descents to their ends, by B3LYP-D4 in C-PCM water, in PySCF, 10 runs (25 atoms): 323 to 1,948 s each on 8 vCPUs (AMD EPYC, Intel Xeon).", "relaxation of the lowest candidates by B3LYP-D4 in C-PCM water, in PySCF, 6 runs (25 atoms): 304 to 583 s each on 8 vCPUs (AMD EPYC, Intel Xeon).", "vibrations by B3LYP-D4 in C-PCM water, in PySCF, 11 runs (25 atoms): 497 to 1,089 s each on 16 vCPUs (AMD EPYC, Intel Xeon).", "def2-TZVPD single points in PySCF, in four functionals in SMD water, and in ωB97M-V also in C-PCM and a vacuum, 19 runs (2 to 25 atoms): 11 to 909 s each on 4 vCPUs (AMD EPYC, Intel Xeon).", "search by a learned potential (OrbMol-v2) plus a model of solvation, 2 runs (12 to 13 atoms): 99 to 255 s each on 16 vCPUs (AMD EPYC, Intel Xeon).", "relaxation of the lowest candidates by B3LYP-D4 in C-PCM water, in PySCF, 5 runs (2 to 13 atoms): 12 to 258 s each on 4 vCPUs (AMD EPYC, Intel Xeon).", "vibrations by B3LYP-D4 in C-PCM water, in PySCF, 5 runs (2 to 13 atoms): 7 to 191 s each on 4 vCPUs (AMD EPYC).", "search by a learned potential (OrbMol-v2) plus a model of solvation, 3 runs (2 to 10 atoms): 11 to 41 s each on 4 vCPUs (AMD EPYC)."]}